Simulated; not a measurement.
{"formula": "Cu3Nb2O8", "space_group": "P-1", "property": "magnetic ground state among collinear orders", "method": {"name": "r²SCAN", "program": "dft", "known_error": "On insulators without a U in our tests, it told rightly whether a magnet has a net moment or is an antiferromagnet in 124 of 135, missed measured ordered moments by 0.4 μB on average, and gave an order to 9 of 22 that really have none. Its competing phases and elements may have used one too. Put on one zero, their energies agreed within 0.13 meV per atom in nine of ten, but about one magnetic run in fifty ended in another state."}, "notes": ["The moments are spins alone, and a site's is that within a sphere whose radius is about 0.4 of its atom's shortest bond.", "A label such as Cu1 counts that element's sites, in the structure's order.", "A crystal with this formula and space group has been made, but this one began from another, predicted structure, and needn't have the same arrangement of atoms."], "caution": "Some of these results are doubtful; see the notes after them.", "structure": {"cell": {"a": 5.714, "b": 5.289, "c": 6.477, "alpha": 79.1, "beta": 95.11, "gamma": 65.28}, "sites": [["Cu", "1a", 0, 0, 0], ["Cu", "2i", 0.2697, 0.154, 0.3383], ["Nb", "2i", 0.3623, 0.367, 0.8364], ["O", "2i", 0.0984, 0.6996, 0.6807], ["O", "2i", 0.2457, 0.1456, 0.0383], ["O", "2i", 0.314, 0.6083, 0.1068], ["O", "2i", 0.3866, 0.1655, 0.6195]], "relaxed_in": "r²SCAN", "starting_structure": "a calculated one from the Open Quantum Materials Database"}, "values": {"magnetic_order": "antiferromagnetic", "kind_of_order_is_decided_in_this_method": true, "net_moment_μB_per_formula_unit": 0.0, "site_moments_μB": {"Cu1": [0.65, -0.65], "Cu2": [0.67, -0.67], "O1": [0.06, -0.06], "O2": [0.13, -0.13], "O3": [0.08, -0.08], "O4": [0.14, -0.14]}, "list_of_orders": [{"order": "the ground state's order (spins opposed in none of the Cu2–Cu2 pairs at 2.85 Å, none of the Cu1–Cu2 pairs at 3.00 Å, all at 4.10 Å and all of the Cu2–Cu2 pairs at 4.56 Å)", "energy_meV_per_magnetic_atom": -1.4}, {"order": "spins opposed in none of the Cu2–Cu2 pairs at 2.85 Å, none of the Cu1–Cu2 pairs at 3.00 Å, all at 4.10 Å and none of the Cu2–Cu2 pairs at 4.56 Å", "energy_meV_per_magnetic_atom": -1.2}, {"order": "parallel spins", "energy_meV_per_magnetic_atom": 0}, {"order": "spins opposed in all of the Cu2–Cu2 pairs at 2.85 Å, none of the Cu1–Cu2 pairs at 3.00 Å, all at 4.10 Å and none of the Cu2–Cu2 pairs at 4.56 Å", "energy_meV_per_magnetic_atom": 1.9}]}, "ground_state": {"method": "r²SCAN", "program": "dft", "energy_above_hull_meV_per_atom": 89}, "notes_on_the_results": {"notes": ["By their coarse meshes of k-points, the list's energies can be several meV off.", "The crystal's relaxation moved far from the starting structure.", "Another structure of this formula, one from the Materials Project in space group P-1 too but with its atoms arranged differently, lies 60 meV per atom below the crystal.", "Spins are parallel out to 2.99 Å, and opposed in all of the Cu1–Cu2 pairs at 4.14 Å and in all of the Cu2–Cu2 pairs at 4.54 Å. The spins form alternating (1 1 −1) layers, 3.6 Å apart.", "This is the lowest state found from 23 collinear starts. The list's distances and energies, per Cu, are from rougher runs with fewer k-points, on the structure relaxed from parallel spins. With the two compared states relaxed and with the full k-points, this state lies 1.8 meV per Cu below parallel spins. The list leaves out further states, from +1.2 up.", "Without a U, the gap in r²SCAN of a compound with moments on an open d shell can be several times too narrow."]}}